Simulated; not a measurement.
{"formula": "C19H17NO2", "space_group": "P-1", "property": "electric field gradients and quadrupole couplings", "method": {"name": "r²SCAN+rVV10", "program": "dft", "known_error": "In our tests on 74 crystals, 83 quadrupole couplings of various elements lay typically 10% from the measured ones, and within 25% four times in five, though small ones can be far off."}, "notes": ["The gradients are for atoms at rest. Vzz is the tensor's principal value of largest size. A coupling is the size of eQVzz/h, for the isotope's tabulated quadrupole moment Q (Stone, IAEA, INDC(NDS)-0833, 2021). A site's number counts its element's sites in the structure's order.", "Our tests had no ²H, and no ¹⁴N in a molecule. Where water or a CH₃, NH₃ or NH₄ group turns, a measured coupling is an average, and can be far smaller.", "The remaining notes are on the crystal's structure and ground state.", "In a crystal of molecules, the gap in r²SCAN+rVV10 was typically 35 to 45% narrower than by G₀W₀ in our tests."], "caution": "Some of these results are doubtful; see the notes after them.", "values": {"sites": {"C1": {"Vzz_1e21_V_per_m2": -2.89, "asymmetry": 0.47}, "C2": {"Vzz_1e21_V_per_m2": 2.76, "asymmetry": 0.22}, "C3": {"Vzz_1e21_V_per_m2": 3.87, "asymmetry": 0.8}, "C4": {"Vzz_1e21_V_per_m2": 3.0, "asymmetry": 0.08}, "C5": {"Vzz_1e21_V_per_m2": 2.83, "asymmetry": 0.21}, "C6": {"Vzz_1e21_V_per_m2": -1.09, "asymmetry": 0.96}, "C7": {"Vzz_1e21_V_per_m2": 0.44, "asymmetry": 0.83}, "C8": {"Vzz_1e21_V_per_m2": 3.09, "asymmetry": 0.09}, "C9": {"Vzz_1e21_V_per_m2": 0.78, "asymmetry": 0.81}, "C10": {"Vzz_1e21_V_per_m2": 3.1, "asymmetry": 0.07}, "C11": {"Vzz_1e21_V_per_m2": 1.08, "asymmetry": 0.73}, "C12": {"Vzz_1e21_V_per_m2": 3.87, "asymmetry": 0.8}, "C13": {"Vzz_1e21_V_per_m2": 2.69, "asymmetry": 0.65}, "C14": {"Vzz_1e21_V_per_m2": 2.63, "asymmetry": 0.69}, "C15": {"Vzz_1e21_V_per_m2": 0.4, "asymmetry": 0.91}, "C16": {"Vzz_1e21_V_per_m2": 1.04, "asymmetry": 0.94}, "C17": {"Vzz_1e21_V_per_m2": 2.52, "asymmetry": 0.67}, "C18": {"Vzz_1e21_V_per_m2": 2.58, "asymmetry": 0.71}, "C19": {"Vzz_1e21_V_per_m2": 1.09, "asymmetry": 0.82}, "H1": {"Vzz_1e21_V_per_m2": 2.79, "asymmetry": 0.01, "isotope": "2H", "quadrupole_coupling_size_MHz": 0.193, "highest_NQR_line_MHz": 0.145}, "H2": {"Vzz_1e21_V_per_m2": 2.9, "asymmetry": 0.06, "isotope": "2H", "quadrupole_coupling_size_MHz": 0.2, "highest_NQR_line_MHz": 0.153}, "H3": {"Vzz_1e21_V_per_m2": 2.86, "asymmetry": 0.07, "isotope": "2H", "quadrupole_coupling_size_MHz": 0.198, "highest_NQR_line_MHz": 0.152}, "H4": {"Vzz_1e21_V_per_m2": 2.86, "asymmetry": 0.07, "isotope": "2H", "quadrupole_coupling_size_MHz": 0.198, "highest_NQR_line_MHz": 0.152}, "H5": {"Vzz_1e21_V_per_m2": 2.78, "asymmetry": 0.02, "isotope": "2H", "quadrupole_coupling_size_MHz": 0.192, "highest_NQR_line_MHz": 0.145}, "H6": {"Vzz_1e21_V_per_m2": 2.76, "asymmetry": 0.03, "isotope": "2H", "quadrupole_coupling_size_MHz": 0.191, "highest_NQR_line_MHz": 0.144}, "H7": {"Vzz_1e21_V_per_m2": 2.79, "asymmetry": 0.0, "isotope": "2H", "quadrupole_coupling_size_MHz": 0.193, "highest_NQR_line_MHz": 0.145}, "H8": {"Vzz_1e21_V_per_m2": 2.89, "asymmetry": 0.07, "isotope": "2H", "quadrupole_coupling_size_MHz": 0.2, "highest_NQR_line_MHz": 0.153}, "H9": {"Vzz_1e21_V_per_m2": 2.91, "asymmetry": 0.05, "isotope": "2H", "quadrupole_coupling_size_MHz": 0.201, "highest_NQR_line_MHz": 0.153}, "H10": {"Vzz_1e21_V_per_m2": 2.84, "asymmetry": 0.05, "isotope": "2H", "quadrupole_coupling_size_MHz": 0.196, "highest_NQR_line_MHz": 0.15}, "H11": {"Vzz_1e21_V_per_m2": 2.66, "asymmetry": 0.03, "isotope": "2H", "quadrupole_coupling_size_MHz": 0.184, "highest_NQR_line_MHz": 0.139}, "H12": {"Vzz_1e21_V_per_m2": 2.84, "asymmetry": 0.05, "isotope": "2H", "quadrupole_coupling_size_MHz": 0.196, "highest_NQR_line_MHz": 0.149}, "H13": {"Vzz_1e21_V_per_m2": 2.66, "asymmetry": 0.04, "isotope": "2H", "quadrupole_coupling_size_MHz": 0.184, "highest_NQR_line_MHz": 0.14}, "H14": {"Vzz_1e21_V_per_m2": 2.91, "asymmetry": 0.05, "isotope": "2H", "quadrupole_coupling_size_MHz": 0.201, "highest_NQR_line_MHz": 0.153}, "H15": {"Vzz_1e21_V_per_m2": 2.71, "asymmetry": 0.03, "isotope": "2H", "quadrupole_coupling_size_MHz": 0.187, "highest_NQR_line_MHz": 0.142}, "H16": {"Vzz_1e21_V_per_m2": 2.82, "asymmetry": 0.01, "isotope": "2H", "quadrupole_coupling_size_MHz": 0.195, "highest_NQR_line_MHz": 0.146}, "H17": {"Vzz_1e21_V_per_m2": 2.86, "asymmetry": 0.06, "isotope": "2H", "quadrupole_coupling_size_MHz": 0.197, "highest_NQR_line_MHz": 0.151}, "O1": {"Vzz_1e21_V_per_m2": -15.3, "asymmetry": 0.03, "isotope": "17O", "quadrupole_coupling_size_MHz": 9.48, "highest_NQR_line_MHz": 2.84}, "O2": {"Vzz_1e21_V_per_m2": -15.4, "asymmetry": 0.02, "isotope": "17O", "quadrupole_coupling_size_MHz": 9.5, "highest_NQR_line_MHz": 2.85}, "N": {"Vzz_1e21_V_per_m2": -6.27, "asymmetry": 0.26, "Vzz_axis": "at 89° to its shortest bond (to C)", "isotope": "14N", "quadrupole_coupling_size_MHz": 3.1, "highest_NQR_line_MHz": 2.52}}}, "structure": {"cell": {"a": 8.077, "b": 8.491, "c": 10.333, "alpha": 90.22, "beta": 99.93, "gamma": 104.36}, "sites": [["C", "2i", -0.0007, 0.4267, 0.2355], ["C", "2i", 0.0168, 0.5428, 0.3355], ["C", "2i", 0.062, 0.1573, 0.2795], ["C", "2i", 0.0942, 0.3545, 0.6773], ["C", "2i", 0.1257, 0.5867, 0.8775], ["C", "2i", 0.1841, 0.9584, 0.167], ["C", "2i", 0.2165, 0.084, 0.2871], ["C", "2i", 0.2198, 0.3667, 0.7899], ["C", "2i", 0.2129, 0.0754, 0.0549], ["C", "2i", 0.2349, 0.4821, 0.8899], ["C", "2i", 0.2516, 0.0162, 0.4237], ["C", "2i", 0.2853, 0.3684, 0.2347], ["C", "2i", 0.3493, 0.1485, 0.5254], ["C", "2i", 0.346, 0.8958, 0.1795], ["C", "2i", 0.3657, 0.225, 0.2554], ["C", "2i", 0.3993, 0.1629, 0.1206], ["C", "2i", 0.4762, 0.2701, 0.4977], ["C", "2i", 0.4739, 0.0177, 0.1525], ["C", "2i", 0.4732, 0.7247, 0.6358], ["H", "2i", 0.0606, 0.8676, 0.1579], ["H", "2i", 0.0835, 0.2653, 0.5991], ["H", "2i", 0.1157, 0.5511, 0.4226], ["H", "2i", 0.1373, 0.6774, 0.955], ["H", "2i", 0.1292, 0.9514, 0.4513], ["H", "2i", 0.1243, 0.1549, 0.0393], ["H", "2i", 0.2081, 0.0122, 0.9618], ["H", "2i", 0.3073, 0.2874, 0.7997], ["H", "2i", 0.3165, 0.1388, 0.6229], ["H", "2i", 0.3318, 0.4918, 0.9783], ["H", "2i", 0.3282, 0.9272, 0.4184], ["H", "2i", 0.3551, 0.7775, 0.2139], ["H", "2i", 0.3906, 0.8085, 0.6419], ["H", "2i", 0.3895, 0.9785, 0.8363], ["H", "2i", 0.3974, 0.6039, 0.654], ["H", "2i", 0.4731, 0.2584, 0.0681], ["H", "2i", 0.4521, 0.6368, 0.4271], ["O", "2i", 0.0831, 0.911, 0.7042], ["O", "2i", 0.3563, 0.5049, 0.2088], ["N", "2i", 0.1123, 0.3204, 0.25]], "relaxed_in": "r²SCAN+rVV10", "starting_structure": "a measured one from the Crystallography Open Database"}, "ground_state": {"method": "r²SCAN+rVV10", "program": "dft", "energy_above_hull_meV_per_atom": 196, "magnetic_order": "none"}, "notes_on_the_results": {"notes": ["By Löwdin's projections, N's p orbital along the axis of Vzz holds 1.53 electrons, and the two across it 1.20 each on average. These counts move charge from anions to cations, so they compare only between sites with like neighbours, and to about 0.03 electron. In our tests such counts followed large changes of a gradient, but not always those of about 10%.", "Where the asymmetry is near 1, Vzz's sign and axis say little."]}, "run_times": {"this_property": ["r²SCAN+rVV10 single point with electric field gradients (78 atoms, 72 k-points): 26 s on 16 vCPUs (AMD EPYC).", "r²SCAN+rVV10 single point (78 atoms, 72 k-points): 68 s on 16 vCPUs (Intel Xeon).", "Together these used 25 vCPU-minutes."]}}